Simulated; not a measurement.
{"formula": "YbVO3", "space_group": "P-1", "property": "plasma frequency and Fermi velocity", "method": {"name": "r²SCAN+U (U = 1 eV on V)", "program": "The DFT code and BoltzTraP2 26.3.1", "known_error": "In our tests on 28 metals, its plasma frequencies missed the measured ones by 13% in the median and were mostly too high, most of all in the magnets Fe and FeSn, at 1.7 and 2.6 times the measured."}, "notes": ["BoltzTraP2 interpolated the bands from 1262 irreducible k-points. The sums over the Fermi surface are at 300 K, without spin–orbit coupling. The plasma frequency is Drude's, unscreened. All electrons are taken to have one mean free path λ, which isn't calculated. Correlations that make electrons heavier are left out.", "These figures depend on the U, and this method can leave a real Mott insulator metallic.", "These are the figures of the magnetic order that is given, and can change much with that order.", "The remaining notes are on the crystal's structure and ground state.", "r²SCAN binds trivalent Yb too weakly, by about 0.6 eV for each Yb atom beyond its usual error, and divalent YbCl₂ by 0.4, in our tests against measurement. It also puts Yb's filled 4f levels too high, which narrows the gap of a compound of divalent Yb or closes it.", "r²SCAN+U can choose the wrong magnetic order, or give one to a crystal that really has none.", "With a U, an order of the d orbitals can distort a crystal far more than it really does."], "caution": "The crystal's structure or ground state is in some doubt; see the notes after the results.", "values": {"plasma_frequency_eV": 0.39, "rms_fermi_velocity_1e5_m_per_s": 0.29, "resistivity_times_mean_free_path_1e-16_ohm_m2": 111, "lowest_plasma_frequency_eV": 0.26, "highest_plasma_frequency_eV": 0.48, "resistivity_times_mean_free_path_along_best_axis_1e-16_ohm_m2": 77.7, "resistivity_times_mean_free_path_along_worst_axis_1e-16_ohm_m2": 190, "spin_polarisation_of_current_percent": 100}, "structure": {"cell": {"a": 5.241, "b": 5.525, "c": 7.566, "alpha": 90, "beta": 90.54, "gamma": 90.42}, "sites": [["Yb", "2i", 0.0168, 0.4324, 0.2456], ["Yb", "2i", 0.4791, 0.9338, 0.2499], ["V", "1a", 0, 0, 0], ["V", "1b", 0, 0, 0.5], ["V", "1e", 0.5, 0.5, 0], ["V", "1h", 0.5, 0.5, 0.5], ["O", "2i", 0.1092, 0.9623, 0.7466], ["O", "2i", 0.1903, 0.7036, 0.0563], ["O", "2i", 0.2076, 0.6915, 0.4466], ["O", "2i", 0.3042, 0.2003, 0.0539], ["O", "2i", 0.3039, 0.1996, 0.4448], ["O", "2i", 0.3954, 0.4652, 0.7513]], "relaxed_in": "r²SCAN+U (U = 1 eV on V)", "starting_structure": "a measured one from the Crystallography Open Database"}, "ground_state": {"method": "r²SCAN+U", "program": "dft", "energy_above_hull_meV_per_atom": 0, "magnetic_order": "ferrimagnetic"}, "notes_on_the_results": {"notes": ["The plasma frequency is 0.48 eV at 27° from [1−10], 0.41 at 14° from [10−1] and 0.26 at 23° from [110], with a root mean square of 0.39.", "The resistivity times λ is 77.7 × 10⁻¹⁶ Ω m² at 26° from [1−11], 112 at 15° from [1−1−1] and 190 at 26° from [110], with a harmonic mean of 111.", "The mean plasma frequency is 0.39 eV for the majority spin and 0.00 eV for the minority spin, which add in squares. In these sums the two spins have 0.77 and 0.00 states per eV and atom. With one relaxation time, the current's spin polarisation is 100%, in favour of the majority spin.", "The remaining notes are on the crystal's structure and ground state.", "The crystal's relaxation began in space group Pnma with 20 atoms in the primitive cell, and didn't keep that symmetry.", "The crystal comes out as a metal with its U, which suits insulators: a U favours moments, and an order of charges or orbitals that would open a gap can be missed."]}, "run_times": {"this_property": ["r²SCAN+U single point with band energies, with its SCF unconverged, 9 runs (20 atoms, 400 k-points, spin-polarised): from 8.9 min (bands at 315 k-points) to 18 min (bands at 231 k-points) on 16 vCPUs, summing to 1.9 h.", "r²SCAN+U single point with band energies, 9 runs (20 atoms, 400 k-points, spin-polarised): from 12 min (bands at 232 k-points) to 16 min (bands at 320 k-points) on 16 vCPUs (AMD EPYC), summing to 2.1 h.", "BoltzTraP2, band interpolation and Boltzmann transport, 3 runs (20 atoms, 10 bands): from 3 s (169 irreducible k-points) to 11 s (1,262 irreducible k-points) on 4 vCPUs, summing to 18 s.", "Together these used 63 vCPU-hours."]}}